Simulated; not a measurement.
{"material": "amorphous SiO₂/largely crystalline HfO₂ with an oxide layer of 75% Ge and 25% Ca", "family": "dipole layers between amorphous silica and largely crystalline hafnia", "design": {"dopant": "Ge", "codopant": "Ca", "share": 25}, "added_cations_1e14_per_cm2": {"Ca": 1.81, "Ge": 5.44}, "method": "Learned potentials made this structure. NEP89 quenched the two films, and PET-MAD relaxed them, and then, with every mass set to 25 u, melted the middle of the stack at 5000 K, held it at 3200 K for 4.5 ps, cooled it to 1400 K in 9 ps and then to 100 K, and relaxed it. r²SCAN at 500 eV (PAW, Γ point, dipole correction) then relaxed it for up to 12 steps, towards 0.12 eV/Å. Atoms tagged 0 stayed where the potentials put them, and those tagged 2 moved as one body. The undoped stacks' and crystalline oxides' values were calculated beforehand in the DFT code, with the same PAW files. A threshold shift is the vacuum step of a blank, which is the same stack with a layer of HfO₂, less this stack's.", "check_against_measurements": "This method missed its check: for six elements, differences between mean shifts were 0.32 V off, where 0.25 was allowed and predicting no change gives 0.44. That supports a large change's direction, and not its size. The other quantities are unchecked. No measured shift was compared for Ca. No measured shift was compared for Ge.", "limits": "There is no silicon channel, gate metal or fixed charge, and the layer was put at the interface by hand. The potentials have no explicit long-range electrostatics. PET-MAD's energies favour large dipoles more than r²SCAN's do, so it probably exaggerates differences between layers. The slab's free faces can set its gap. The melt's height is fixed by an assumed volume for each oxide, which the added thickness mostly repeats.", "note": "This is one small glass. Its step scatters from glass to glass by 0.6 to 1.2 V, depending on the layer, so only the mean of many is a prediction. A state's shares are as the DFT code divides it among the atoms, and another division would give other shares.", "zero_of_the_shifts": "The blank only adds HfO₂ to HfO₂, which should shift nothing, yet its vacuum step lies 0.26 ± 0.05 V from that of the stack with no layer, for an unknown cause. So the zero of these shifts is unsure by about that much, and those from the blank were mostly more negative than the measured ones. This layer's mean shift is negative from the blank and positive from the stack with no layer, so the calculation doesn't show which way it moves a threshold.", "threshold_shift_of_all_cells_V": {"mean": -0.26, "standard_error": 0.087, "cells": 128, "mean_from_the_stack_with_no_layer": 0.005}, "r2SCAN": {"vacuum_step_hafnia_less_silica_eV": -2.51, "slab_gap_eV": 3.339, "highest_filled_state_shares": {"Si": 0.04, "O": 0.94, "Hf": 0.0, "Ge": 0.0, "Ca": 0.02}, "lowest_empty_state_shares": {"Si": 0.0, "O": 0.45, "Hf": 0.52, "Ge": 0.03, "Ca": 0.0}, "threshold_shift_V": 0.108, "largest_force_left_eV_per_angstrom": 0.109, "dopants": {"Ca": {"effective_coordination_number": 3.89, "oxygen_bond_angstrom": 2.287, "share_of_its_oxygens_on_Si": 0.44, "share_of_its_oxygens_on_Hf": 0.33}, "Ge": {"effective_coordination_number": 4.0, "oxygen_bond_angstrom": 1.768, "share_of_its_oxygens_on_Si": 0.4, "share_of_its_oxygens_on_Hf": 0.4}}, "Si_O_Si_bridges": 42, "oxygens_on_one_Si": 12, "O_O_bonds": 0}, "structure_from_the_learned_potentials": {"cell_angstrom": [10.5, 10.5, 29.0], "elements": "Si O O O O O Si Si Si O O Si O O O O Si O Si O O Si Si O O O Si O O Si O O Si Si O Si O Si O O Si Si Si O O O O O Si O O O O O O O O O Si O O O Si O Si O Si O O O Si O Hf Hf Hf O O O O O O O O O O O O Hf Hf Hf O O Hf Hf Hf O Hf Hf O Hf Hf O O O O O Hf O O O Hf Hf O Hf O O O Hf O Hf O O O O O O O O Hf O O O O O O Hf Hf Hf O Hf O O O O O O O Ge O Ge O Ge O Ge Ge O O O O Ca O O O Ca Ge O", "tags": "1110001011101001010110000001010001111000110010010101001010110110100101012222112221122111111211222121212111221111211122122111122222122121222111221111111111111111111111", "positions_angstrom": [[10.112, 6.372, 10.814], [9.194, 5.395, 9.859], [4.117, 10.321, 9.761], [1.648, 9.165, 5.625], [3.771, 7.743, 5.247], [7.476, 1.032, 5.888], [1.49, 2.044, 16.596], [8.667, 5.42, 8.301], [4.407, 6.228, 12.161], [8.116, 2.653, 14.967], [6.781, 3.725, 10.575], [5.131, 8.196, 6.034], [9.828, 9.647, 12.339], [7.151, 5.95, 8.181], [3.136, 3.356, 7.19], [10.045, 7.95, 10.404], [9.757, 3.975, 6.279], [7.937, 7.336, 11.832], [4.71, 3.02, 7.162], [4.522, 2.636, 11.443], [2.019, 4.203, 9.386], [0.182, 9.459, 6.241], [2.316, 7.725, 5.943], [6.136, 0.165, 7.91], [9.752, 8.157, 5.904], [8.655, 4.036, 7.467], [6.038, 0.501, 6.351], [1.673, 9.455, 10.825], [9.465, 2.635, 5.474], [2.31, 4.956, 10.759], [4.958, 1.707, 6.224], [1.26, 6.576, 5.524], [10.224, 6.617, 6.089], [3.268, 9.273, 10.662], [9.772, 5.758, 12.316], [5.704, 2.629, 10.245], [9.319, 0.871, 16.393], [5.891, 5.716, 7.192], [1.317, 1.88, 8.492], [0.708, 3.971, 6.996], [5.742, 10.347, 9.448], [3.868, 3.546, 12.605], [0.189, 0.71, 8.651], [9.818, 6.382, 7.66], [7.063, 9.688, 12.286], [0.458, 9.828, 7.817], [9.933, 0.17, 5.525], [6.294, 1.102, 10.291], [9.016, 1.282, 6.242], [2.365, 3.968, 12.046], [6.062, 6.858, 6.018], [10.175, 0.252, 10.093], [9.345, 1.273, 7.862], [4.539, 5.926, 8.084], [3.509, 7.875, 9.856], [2.402, 7.455, 7.554], [4.477, 9.029, 14.99], [9.585, 5.311, 5.351], [0.069, 9.403, 10.913], [3.78, 5.631, 10.778], [4.741, 8.423, 7.605], [3.763, 9.422, 12.211], [8.431, 10.483, 12.684], [5.104, 2.772, 8.707], [6.71, 8.344, 11.475], [5.697, 9.625, 5.528], [1.774, 3.389, 8.061], [1.196, 6.097, 10.769], [5.662, 4.224, 6.593], [5.497, 7.369, 11.924], [3.788, 7.325, 8.36], [6.407, 8.92, 9.975], [4.422, 4.528, 23.313], [7.922, 9.78, 23.331], [6.172, 1.864, 22.216], [7.922, 0.748, 21.939], [2.673, 7.259, 19.996], [4.475, 7.672, 17.931], [6.174, 8.486, 23.7], [4.423, 3.275, 21.728], [7.926, 8.53, 21.746], [5.724, 3.757, 15.561], [8.48, 1.512, 12.391], [6.17, 5.675, 23.746], [6.169, 0.429, 23.752], [2.732, 2.199, 20.139], [7.422, 5.16, 19.045], [2.842, 6.266, 17.992], [3.995, 8.83, 19.601], [6.125, 6.575, 18.217], [6.169, 7.854, 19.984], [4.422, 0.748, 21.931], [9.386, 6.053, 18.238], [1.0, 3.172, 19.662], [4.422, 9.782, 23.328], [0.922, 0.749, 21.932], [0.922, 4.529, 23.318], [8.018, 3.409, 19.672], [4.425, 8.527, 21.745], [5.976, 1.092, 18.06], [7.921, 4.528, 23.317], [0.351, 3.061, 15.947], [2.672, 0.432, 23.749], [9.201, 7.464, 14.684], [7.58, 10.444, 18.774], [2.344, 4.474, 19.017], [2.674, 7.118, 22.225], [9.669, 3.236, 23.692], [6.258, 2.259, 20.024], [1.802, 0.555, 16.084], [4.218, 3.514, 19.559], [0.895, 8.58, 19.379], [9.675, 8.488, 23.702], [8.106, 8.695, 19.693], [9.871, 4.396, 19.256], [2.357, 9.846, 19.859], [7.923, 6.003, 21.933], [9.672, 1.866, 22.22], [10.324, 9.375, 17.786], [9.674, 7.119, 22.226], [2.674, 5.676, 23.746], [4.478, 10.301, 18.109], [9.786, 9.841, 20.095], [9.638, 7.234, 20.013], [9.638, 2.037, 20.11], [2.674, 3.236, 23.684], [0.918, 3.276, 21.734], [9.673, 0.431, 23.753], [2.672, 1.865, 22.215], [7.922, 3.276, 21.731], [2.256, 8.406, 17.643], [9.672, 5.676, 23.746], [0.924, 6.001, 21.932], [0.747, 6.52, 17.982], [0.923, 8.526, 21.744], [9.559, 0.598, 18.489], [0.922, 9.783, 23.327], [6.173, 7.118, 22.225], [6.171, 3.234, 23.685], [3.178, 9.593, 16.399], [8.61, 4.754, 16.474], [6.36, 0.733, 16.159], [4.424, 6.001, 21.928], [2.672, 8.488, 23.698], [4.954, 2.746, 17.953], [0.798, 1.846, 18.107], [3.359, 5.388, 16.256], [8.618, 6.652, 13.342], [1.984, 8.854, 14.73], [9.149, 3.017, 16.358], [4.845, 4.852, 12.905], [7.855, 0.93, 15.364], [2.878, 2.82, 16.626], [3.376, 8.55, 13.702], [6.999, 4.967, 15.46], [3.283, 6.894, 13.134], [8.405, 10.188, 14.322], [8.245, 2.458, 17.874], [4.661, 5.364, 18.957], [8.314, 3.642, 12.026], [7.594, 5.238, 13.821], [3.589, 3.0, 14.113], [7.996, 7.547, 18.029], [10.349, 9.211, 15.418], [3.939, 3.85, 15.643], [6.344, 6.318, 16.267]]}, "structure_after_r2SCAN": {"cell_angstrom": [10.5, 10.5, 29.0], "elements": "Si O O O O O Si Si Si O O Si O O O O Si O Si O O Si Si O O O Si O O Si O O Si Si O Si O Si O O Si Si Si O O O O O Si O O O O O O O O O Si O O O Si O Si O Si O O O Si O Hf Hf Hf O O O O O O O O O O O O Hf Hf Hf O O Hf Hf Hf O Hf Hf O Hf Hf O O O O O Hf O O O Hf Hf O Hf O O O Hf O Hf O O O O O O O O Hf O O O O O O Hf Hf Hf O Hf O O O O O O O Ge O Ge O Ge O Ge Ge O O O O Ca O O O Ca Ge O", "tags": "1110001011101001010110000001010001111000110010010101001010110110100101012222112221122111111211222121212111221111211122122111122222122121222111221111111111111111111111", "positions_angstrom": [[10.191, 6.378, 10.759], [9.234, 5.398, 9.848], [4.146, 10.34, 9.732], [1.648, 9.165, 5.625], [3.771, 7.743, 5.247], [7.476, 1.032, 5.888], [1.678, 2.182, 16.489], [8.667, 5.42, 8.301], [4.482, 6.248, 12.126], [8.288, 2.79, 14.834], [6.847, 3.728, 10.534], [5.131, 8.196, 6.034], [9.887, 9.637, 12.324], [7.151, 5.95, 8.181], [3.136, 3.356, 7.19], [10.124, 7.959, 10.36], [9.757, 3.975, 6.279], [8.032, 7.394, 11.799], [4.71, 3.02, 7.162], [4.594, 2.657, 11.436], [2.046, 4.158, 9.412], [0.182, 9.459, 6.241], [2.316, 7.725, 5.943], [6.136, 0.165, 7.91], [9.752, 8.157, 5.904], [8.655, 4.036, 7.467], [6.038, 0.501, 6.351], [1.733, 9.482, 10.866], [9.465, 2.635, 5.474], [2.379, 4.957, 10.746], [4.958, 1.707, 6.224], [1.26, 6.576, 5.524], [10.224, 6.617, 6.089], [3.318, 9.292, 10.644], [9.875, 5.798, 12.273], [5.753, 2.643, 10.22], [9.468, 1.036, 16.268], [5.891, 5.716, 7.192], [1.317, 1.88, 8.492], [0.708, 3.971, 6.996], [5.77, 10.366, 9.443], [3.958, 3.576, 12.591], [0.189, 0.71, 8.651], [9.818, 6.382, 7.66], [7.116, 9.71, 12.275], [0.458, 9.828, 7.817], [9.933, 0.17, 5.525], [6.335, 1.113, 10.285], [9.016, 1.282, 6.242], [2.449, 4.006, 12.063], [6.062, 6.858, 6.018], [10.207, 0.246, 10.097], [9.345, 1.273, 7.862], [4.539, 5.926, 8.084], [3.533, 7.883, 9.86], [2.402, 7.455, 7.554], [4.652, 9.066, 14.921], [9.585, 5.311, 5.351], [0.134, 9.402, 10.897], [3.851, 5.632, 10.752], [4.741, 8.423, 7.605], [3.877, 9.452, 12.169], [8.496, 10.484, 12.652], [5.104, 2.772, 8.707], [6.778, 8.369, 11.45], [5.697, 9.625, 5.528], [1.774, 3.389, 8.061], [1.274, 6.106, 10.717], [5.662, 4.224, 6.593], [5.584, 7.377, 11.901], [3.788, 7.325, 8.36], [6.446, 8.945, 9.962], [4.637, 4.686, 23.214], [8.137, 9.938, 23.232], [6.386, 2.022, 22.117], [8.137, 0.906, 21.839], [2.887, 7.404, 19.911], [4.69, 7.791, 17.857], [6.388, 8.644, 23.601], [4.638, 3.433, 21.629], [8.14, 8.688, 21.646], [5.902, 3.862, 15.504], [8.546, 1.52, 12.382], [6.384, 5.833, 23.646], [6.383, 0.587, 23.653], [2.936, 2.338, 20.042], [7.658, 5.31, 18.97], [3.056, 6.398, 17.909], [4.197, 8.974, 19.495], [6.336, 6.701, 18.144], [6.389, 7.976, 19.909], [4.637, 0.906, 21.832], [9.596, 6.19, 18.131], [1.213, 3.311, 19.554], [4.636, 9.94, 23.229], [1.136, 0.907, 21.832], [1.136, 4.687, 23.219], [8.241, 3.553, 19.573], [4.639, 8.685, 21.645], [6.187, 1.225, 17.965], [8.135, 4.686, 23.217], [0.536, 3.171, 15.814], [2.886, 0.59, 23.65], [9.398, 7.52, 14.619], [7.786, 10.577, 18.677], [2.555, 4.622, 18.95], [2.888, 7.276, 22.126], [9.883, 3.394, 23.592], [6.464, 2.413, 19.925], [2.024, 0.7, 15.986], [4.43, 3.635, 19.46], [1.101, 8.724, 19.281], [9.89, 8.646, 23.602], [8.31, 8.836, 19.589], [10.09, 4.532, 19.144], [2.563, 9.986, 19.776], [8.137, 6.161, 21.834], [9.886, 2.024, 22.121], [10.555, 9.542, 17.665], [9.888, 7.277, 22.127], [2.888, 5.834, 23.647], [4.698, 10.429, 18.018], [9.994, 9.989, 19.978], [9.847, 7.382, 19.918], [9.849, 2.179, 20.015], [2.888, 3.394, 23.584], [1.132, 3.434, 21.635], [9.888, 0.589, 23.654], [2.887, 2.023, 22.115], [8.136, 3.434, 21.632], [2.492, 8.546, 17.587], [9.886, 5.834, 23.647], [1.138, 6.159, 21.833], [0.956, 6.676, 17.914], [1.137, 8.684, 21.645], [9.761, 0.739, 18.377], [1.137, 9.941, 23.228], [6.387, 7.276, 22.125], [6.385, 3.392, 23.586], [3.38, 9.721, 16.309], [8.803, 4.855, 16.381], [6.524, 0.904, 16.063], [4.638, 6.159, 21.828], [2.887, 8.646, 23.599], [5.152, 2.866, 17.852], [0.976, 1.993, 17.993], [3.572, 5.518, 16.183], [8.757, 6.73, 13.287], [2.151, 8.954, 14.69], [9.334, 3.112, 16.238], [4.933, 4.886, 12.879], [7.999, 1.072, 15.221], [3.037, 2.995, 16.615], [3.521, 8.587, 13.657], [7.173, 5.067, 15.401], [3.366, 6.934, 13.098], [8.485, 10.213, 14.296], [8.421, 2.596, 17.781], [4.878, 5.482, 18.872], [8.353, 3.667, 12.021], [7.706, 5.341, 13.756], [3.732, 3.045, 14.115], [8.21, 7.689, 17.933], [10.508, 9.319, 15.299], [4.125, 3.959, 15.598], [6.537, 6.428, 16.205]]}, "run_times": ["melt and quench of 2 cells with the learned potential PET-MAD, 64 runs (166 atoms): 2,285 to 4,811 s each on 4 vCPUs (AMD EPYC, Intel Xeon).", "r²SCAN relaxation, 128 runs (166 atoms): 95 to 694 s each on 16 vCPUs (AMD EPYC, Intel Xeon).", "HSE06 single point, 4 runs (166 atoms): 393 to 558 s each on 16 vCPUs (AMD EPYC)."]}